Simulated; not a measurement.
{"formula": "RuAl2", "space_group": "I4/mmm", "property": "Seebeck coefficient against doping and temperature", "of": {"carriers": "holes"}, "method": {"name": "Boltzmann equation at a constant relaxation time, on r²SCAN's bands with spin–orbit coupling", "program": "The DFT code and BoltzTraP2 26.3.1", "known_error": "In our tests on six undoped semimetals at 300 K, it had the wrong sign in four, and missed the measured coefficients by 9 to 177 μV/K. In later tests with the DFT code on ScAs and WSi₂, whose bands overlap by over 1 eV, it had the right signs, and missed their small coefficients by up to 7 μV/K. In our tests on 18 doped crystals with gaps under 1 eV in r²SCAN, it missed 76 measured coefficients by 24 μV/K in the median, and nine in ten by under 100."}, "notes": ["BoltzTraP2 interpolated the bands from 635 k-points that symmetry leaves distinct, and misses further points near the edges by about 1 meV.", "In an intermetallic compound of a transition metal, HSE06 can make the gap far too wide.", "Each mass is that of one parabolic band with as many holes and the same conductivity or Seebeck coefficient. Those are of the holes alone, and count the undoped crystal's own among them.", "The values without an axis are for grains of all orientations side by side.", "While one sign of carrier conducts, the coefficient depends on how the relaxation time changes with energy, and not on its length. The second set of values has scattering in proportion to the density of states, which in doped crystals missed measurements by more, nearly always falling short, and sometimes had the wrong sign. Among undoped semimetals it had the measured sign in CoSi, NbP, NbAs, TaAs and ScAs, but on r²SCAN's bands not in Fe₂VAl.", "Doping only moves the Fermi level in the static crystal's bands, which is crude at 10²¹ per cm³. Phonon drag and polarons are left out, and whether the crystal can be so doped or so heated isn't calculated.", "The remaining notes are on the crystal's structure and ground state.", "A real form can lie above another if it is made at high pressure or temperature. DFT can also misrank two forms, as r²SCAN puts rutile above anatase, and hcp Co above bcc."], "caution": "Some of these results are doubtful; see the notes after them.", "values": {"net_doping_per_cm3": [1e+18, 1e+19, 1e+20, 1e+21], "seebeck_coefficient_microvolt_per_K": {"300 K": [42, 49, 72, 40], "600 K": [52, 57, 90, 75], "900 K": [64, 66, 88, 103]}, "seebeck_coefficient_with_scattering_by_density_of_states_microvolt_per_K": {"300 K": [98, 94, 49, 4], "600 K": [84, 83, 63, 6], "900 K": [72, 71, 63, 16]}, "seebeck_coefficient_by_axis_microvolt_per_K": {"a": {"300 K": [21, 31, 71, 40], "600 K": [34, 40, 82, 76], "900 K": [49, 51, 77, 103]}, "c": {"300 K": [66, 71, 74, 39], "600 K": [73, 77, 99, 75], "900 K": [81, 83, 100, 103]}}, "conductivity_over_relaxation_time_1e18_per_ohm_m_s": {"300 K": [6.8, 7.1, 13, 91], "600 K": [15, 15, 18, 88], "900 K": [26, 27, 29, 84]}, "conductivity_over_relaxation_time_by_axis_1e18_per_ohm_m_s": {"a": {"300 K": [5.5, 5.6, 9.5, 73], "600 K": [12, 12, 14, 69], "900 K": [21, 21, 23, 66]}, "c": {"300 K": [9.5, 10, 19, 130], "600 K": [21, 21, 27, 120], "900 K": [37, 37, 41, 120]}}, "undoped_seebeck_coefficient_microvolt_per_K": {"300 K": 41, "600 K": 52, "900 K": 63}, "undoped_seebeck_coefficient_with_scattering_by_density_of_states_microvolt_per_K": {"300 K": 98, "600 K": 85, "900 K": 72}, "undoped_seebeck_coefficient_by_axis_microvolt_per_K": {"a": {"300 K": 20, "600 K": 33, "900 K": 48}, "c": {"300 K": 66, "600 K": 73, "900 K": 81}}, "undoped_conductivity_over_relaxation_time_1e18_per_ohm_m_s": {"300 K": 6.8, "600 K": 15, "900 K": 26}, "undoped_conductivity_over_relaxation_time_by_axis_1e18_per_ohm_m_s": {"a": {"300 K": 5.5, "600 K": 12, "900 K": 21}, "c": {"300 K": 9.5, "600 K": 21, "900 K": 37}}, "undoped_carriers_of_each_sign_per_cm3": {"300 K": 4.3e+19, "600 K": 1e+20, "900 K": 2e+20}, "fermi_level_below_the_valence_band_top_eV": {"300 K": [0.07, 0.07, 0.13, 0.4], "600 K": [0.1, 0.1, 0.14, 0.38], "900 K": [0.13, 0.14, 0.16, 0.36]}, "conductivity_mass_in_electron_masses": {"300 K": [0.23, 0.23, 0.24, 0.31], "600 K": [0.25, 0.25, 0.25, 0.32], "900 K": [0.28, 0.28, 0.28, 0.34]}, "seebeck_mass_in_electron_masses": {"300 K": [0.59, 0.6, 0.61, 1.3], "600 K": [0.7, 0.71, 0.75, 1.3], "900 K": [0.92, 0.92, 0.96, 1.3]}, "highest_power_factor_over_relaxation_time_1e10_W_per_m_K2_s": {"300 K": 15, "600 K": 50, "900 K": 89}, "doping_at_that_power_factor_per_cm3": {"300 K": 8e+20, "600 K": 1e+21, "900 K": 1e+21}, "seebeck_coefficient_at_that_power_factor_microvolt_per_K": {"300 K": 44, "600 K": 76, "900 K": 103}, "with_a_coefficient_of_at_least_100_microvolt_per_K": {"highest_power_factor_over_relaxation_time_1e10_W_per_m_K2_s": {"600 K": 37}, "doping_at_that_power_factor_per_cm3": {"600 K": 4e+20}, "seebeck_coefficient_at_that_power_factor_microvolt_per_K": {"600 K": 100}}, "overlap_of_these_bands_eV": 0.05}, "structure": {"cell": {"a": 3.122, "c": 8.445}, "sites": [["Ru", "2a", 0, 0, 0], ["Al", "4e", 0, 0, 0.3409]], "relaxed_in": "r²SCAN", "starting_structure": "a calculated one from the Materials Project"}, "ground_state": {"method": "r²SCAN", "program": "dft", "energy_above_hull_meV_per_atom": 20, "magnetic_order": "none"}, "notes_on_the_results": {"notes": ["The undoped crystal's own electrons and holes change the coefficient by 10 μV/K or more up to 10¹⁹ per cm³ at 300 K, up to 10²⁰ at 600 K and up to 10²⁰ at 900 K, and the second set's often at heavier doping and lower temperature too. Those values hang on the overlap, and on giving electrons and holes the same relaxation time. HSE06 gives these bands a gap of 0.45 eV.", "The bands have an overlap of 0.05 eV, against an overlap of 0.06 eV without spin–orbit coupling. A narrow gap or an overlap can change much with the method, and these results with it.", "Within 0.3 eV of their top, the valence bands have maxima at a point near k = (0.23, 0.23, 0) (4 valleys) and at a point near k = (0.5, 0.35, 0.5) (8 valleys, 0.25 eV lower). Here k is in the reciprocal axes of the conventional cell. Valleys with a barrier of under 15 meV between them count as one.", "If the real crystal has a gap, even HSE06 may leave it too narrow or closed, since the structure was relaxed without one, which can move the bonds that set it.", "The undoped values hang on the overlap, and the coefficient above all on the assumption that electrons and holes have the same relaxation time.", "The highest power factor is sought among the dopings of 10¹⁷ to 10²¹ per cm³ that give the coefficient the carriers' own sign, and leave the Fermi level within 0.5 eV of the overlap. At 900 K it is still rising at one of those limits. At 300 and 600 K its coefficient is under 100 μV/K in size, so the carriers' own conduction of heat would leave a poor thermoelectric.", "The remaining notes are on the crystal's structure and ground state.", "The crystal lies 20 meV per atom above another structure of this formula, one from the Materials Project in space group Fddd.", "The ground state's bands, in r²SCAN, touch or overlap only slightly, and that functional can close a real gap."]}, "run_times": {"this_property": ["r²SCAN+SOC single point with band energies, 2 runs (3 atoms, 1,200 k-points): 11 s (bands at 89 k-points) and 11 s (bands at 83 k-points) on 4 vCPUs (AMD EPYC).", "r²SCAN+SOC single point with band energies, 2 runs (3 atoms, 1,200 k-points): 4 s (bands at 253 k-points) and 6 s (bands at 250 k-points) on 16 vCPUs (AMD EPYC).", "BoltzTraP2, band interpolation and Boltzmann transport (3 atoms, 3 bands, 635 irreducible k-points): 45 s on 4 vCPUs (AMD EPYC).", "BoltzTraP2, band interpolation and search for valleys (3 atoms, 3 bands, 635 irreducible k-points): 42 s on 4 vCPUs (AMD EPYC).", "Together these used 9.9 vCPU-minutes."]}}